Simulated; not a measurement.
{"formula": "SrMn2F6", "space_group": "C2/m", "property": "lattice thermal conductivity", "of": {"temperature_K": 300}, "method": {"name": "the phonons' Boltzmann equation with three-phonon, four-phonon and isotope scattering but none by spins, and wave-like tunnelling between branches, on forces from r²SCAN+U", "program": "The DFT code, phono3py 4.13 and FourPhonon 1.3, with our own scripts for the force constants", "known_error": "In our tests near 300 K, some in PBEsol, crystals that were too anharmonic for this method or had imaginary modes came out at 0.3 to 4 times the measured value."}, "notes": ["The crystal is taken as perfectly ordered, and any mixing of its elements on one kind of site, as in a solid solution, would usually lower the conductivity, and greatly if their masses differ widely.", "An element's sites are numbered in the order in which the structure lists them.", "Wavevectors q are in the reciprocal axes of the conventional cell.", "The remaining notes are on the crystal's structure and ground state.", "In our tests on five chlorides and bromides, the gap in r²SCAN with a U was up to 1.5 eV too narrow. We have tested no fluoride, whose gap may be several eV too narrow.", "r²SCAN+U can choose the wrong magnetic order, or give one to a crystal that really has none."], "caution": "Some of these results are doubtful; see the notes after them.", "values": {"conductivity_W_per_m_K": null}, "structure": {"cell": {"a": 10.799, "b": 4.085, "c": 7.48, "beta": 120.36}, "sites": [["Sr", "2a", 0, 0, 0], ["Mn", "4i", 0.1753, 0, 0.6046], ["F", "4i", 0.0174, 0, 0.6877], ["F", "4i", 0.2692, 0, 0.3973], ["F", "4i", 0.351, 0, 0.8973]], "relaxed_in": "r²SCAN+U (U = 1.7 eV on Mn)", "starting_structure": "a calculated one from the Alexandria database"}, "ground_state": {"method": "r²SCAN+U", "program": "dft", "energy_above_hull_meV_per_atom": 39, "magnetic_order": "antiferromagnetic"}, "notes_on_the_results": {"notes": ["The conductivity isn't settled, since at 300 K the calculated widths of its phonons are on average 14.5% of their frequencies, and we trust this perturbation theory only up to 8%. Without four-phonon scattering, whose calculated rates are unsure once they are so high, the mean width would be 8.6%. The fitted force constants give no imaginary phonon.", "The solution itself came to 1.27 W/(m K), as a mean over directions. That and the figures below may be far off, and count as no values. In our tests, crystals that were too anharmonic mostly came out at 0.4 to 0.9 times their measured conductivities, but CuI at 4 times. The force constants were fitted to the forces in 78 randomly displaced supercells, with Born charges found by perturbation theory with PBEsol+U, on the crystal as relaxed in that, with a U of 3.9 eV on Mn.", "By direction, the solution came to 1.08 W/(m K) along a, 1.38 along b and 1.19 along c, and its principal values are 1.05, 1.37 and 1.38. The lowest lies 18° from a.", "The forces are those of the antiferromagnetic state that was calculated, at 0 K. Its spins then have less symmetry than the crystal, so the fit averages the force constants over their domains, and misses the harmonic forces by 0.3%. Heat that the spins carry is left out, and so is their scattering of phonons. That scattering would lower the lattice's part, above all where the spins are disordered. In our test at 300 K, MnF₂, MnO and MnTe, and NiO and Fe₂O₃ with a U, came out at 0.7 to 1.4 times their measured conductivities, but Cr₂O₃ at 3.4 times.", "The heat capacity is 2.33 MJ/(m³ K). In displacements as large as classical thermal motion's, the cubic forces are 24% of the harmonic ones. The strongest bonds set that figure, which says little of a loosely held atom. Over all the modes, most of which carry little heat, the phonons' widths are on average 14.5% of their frequencies, and would be 8.6% without four-phonon scattering. Four-phonon collisions make 39% of the scattering of those that carry the heat.", "Half of the heat is carried by phonons below 57 cm⁻¹, and nine tenths below 249, in a spectrum that reaches 473. Half is carried by free paths of over 2.6 nm, in modes that hold 1.8% of the heat capacity. Half is carried by phonons that are faster than 2.3 km/s, and half by those that live longer than 1.1 ps. These medians follow whichever modes still carry the heat, so more scattering can raise them.", "By frequency, in steps of 50 cm⁻¹ from zero, the shares of the heat are 45, 17, 12, 9, 7, 4 and 2%, with 4% above 350. By branch, counted from the lowest at each wavevector, the first 6 carry 22, 25, 10, 2, 3 and 4%, and the other 21 together 34%.", "These are the 8 modes with the largest shares of the heat on this mesh of 1,050 wavevectors, each with its number of equivalent wavevectors, its frequency, speed and lifetime, and their joint share: branch 1 at q = (0, 0, 1/7), ×2, 20 cm⁻¹, 2.7 km/s, 32 ps, 3.2%; branch 2 at q = (1/5, 0, −1/7), ×2, 18 cm⁻¹, 3.0 km/s, 20 ps, 2.5%; branch 1 at q = (1/5, 0, −1/7), ×2, 9 cm⁻¹, 1.9 km/s, 39 ps, 1.9%; branch 3 at q = (1/5, 0, 0), ×2, 35 cm⁻¹, 4.7 km/s, 5.5 ps, 1.6%; branch 1 at q = (0, 1/15, 1/7), ×4, 21 cm⁻¹, 2.6 km/s, 11 ps, 1.6%; branch 1 at q = (1/5, 1/15, −1/7), ×4, 22 cm⁻¹, 2.5 km/s, 10 ps, 1.4%; branch 2 at q = (0, 0, 1/7), ×2, 21 cm⁻¹, 3.2 km/s, 8.4 ps, 1.2%; branch 2 at q = (1/5, 1/15, −1/7), ×4, 28 cm⁻¹, 3.5 km/s, 3.6 ps, 1.0%. The modes nearest Γ also stand for the longer waves that the mesh misses, so their shares, and those of the lowest frequencies, depend on the mesh. The four-phonon rates are sampled at random, so the lifetime and share of a mode that is scattered mostly that way can be far off.", "It would be 63% higher without four-phonon scattering, the same with one isotope of each element, and the same by relaxation times. Tunnelling between modes gives 38% of it, or 0.48 W/(m K), which is left out of the shares of the heat above. Our own correction for the longest sound waves, which phono3py's mesh samples poorly, gives 7% of the conductivity. In grains of 100 nm, whose walls scatter every phonon, it is 1.19 W/(m K), or 94% as much. That includes 0.48 W/(m K) of tunnelling, which was calculated again with the walls' scattering added to the modes' widths. Of the heat in those grains, tunnelling aside, half is carried below 68 cm⁻¹ and nine tenths below 266, and the lowest three branches carry 53%. With tunnelling, the conductivity within such a grain is 1.01 W/(m K) along a, 1.34 along b and 1.10 along c. Tunnelling isn't calculated again for the mean values without four-phonon scattering and with one isotope of each element, but is held at 0.48 W/(m K).", "By the fitted force constants, the lowest optical mode at Γ is 66 cm⁻¹, with 55% of its kinetic energy on F (27% on F2 and 24% on F3) and 36% on Sr; and the lowest mode of the waves that double the cell, at q = (1, 0, 1/2), is 15 cm⁻¹, moving the atoms mostly along b, with 35% of its kinetic energy on Mn, 34% on F (13% on F3 and 11% on F2) and 31% on Sr. Under 40 cm⁻¹ the fit can be off by tens of cm⁻¹, and can hide a weak instability. A mode can be low because its atoms are heavy, so these shares needn't show which atom is held most loosely.", "At 300 K its phonons are strongly damped. Heat then also shifts their frequencies, which is left out, and can change the value by a third or more.", "A separate calculation of its harmonic spectrum, by frozen waves, found no imaginary mode at its own wavevectors."]}, "run_times": {"this_property": ["Drawing of randomly displaced supercells: 2 s on 4 vCPUs (AMD EPYC).", "r²SCAN+U single point, 82 runs (spin-polarised): from 6 s (54 atoms, 3 k-points) to 88 s (72 atoms, 2×2×2 k-mesh) on 16 vCPUs, summing to 35 min.", "PBEsol+U single point (18 atoms, 36 k-points, spin-polarised): 16 s on 4 vCPUs (Intel Xeon).", "PBEsol+U single point (18 atoms, 144 k-points, spin-polarised): 9 s on 16 vCPUs (AMD EPYC).", "PBEsol+U relaxation (18 atoms, 36 k-points, spin-polarised, 4 steps): 10 s on 16 vCPUs (Intel Xeon).", "PBEsol+U single point with band energies, 2 runs (18 atoms, 144 k-points, spin-polarised): 20 s (bands at 29 k-points) and 31 s (bands at 149 k-points) on 16 vCPUs (Intel Xeon).", "PBEsol+U DFPT permittivity and Born charges with their ground state (18 atoms, 36 k-points, further k-points of its own for the field's response, spin-polarised): 45 s on 16 vCPUs (Intel Xeon).", "phono3py and FourPhonon, phonon Boltzmann transport with three-phonon scattering and randomly sampled four-phonon processes, after a fit of force constants to given forces (9 atoms, 1,050 three-phonon q-points): 4.9 min on 16 vCPUs (AMD EPYC).", "Together these used 11 vCPU-hours."]}}